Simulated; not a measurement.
{"formula": "AcNpO4(OH)2", "space_group": "P-1", "property": "effective masses", "method": {"name": "r²SCAN without spin–orbit coupling or phonons, as the bare bands' conductivity masses, averaged over each edge's carriers at 300 K", "program": "The DFT code and BoltzTraP2 26.3.1"}, "notes": ["A carrier's mass is the harmonic mean over directions.", "The distance to the next band is the least at one k-point, among the states within 0.1 eV of the edge.", "A density-of-states mass gives the effective density of states at 300 K, and can lie under the conductivity mass where a band isn't parabolic.", "Values are capped at 50 mₑ. A heavier mass is only rough, and the interpolation's noise can make it far too light.", "In reality an actinide's 5f bands are much changed by spin–orbit coupling and by correlation, which are left out, so the figures for any edge that is made of them are only a rough guide.", "Coordinates of k are in the reciprocal axes of the conventional cell.", "The remaining notes are on the crystal's structure and ground state.", "Where empty 5f levels set the gap, that in r²SCAN can be far narrower than a hybrid functional's, and we haven't tested it against measurement.", "With spin–orbit coupling a gap in r²SCAN is usually too narrow, so it needn't be nearer the real one than the gap without."], "caution": "Some of these results are doubtful; see the notes after them.", "values": {"electron_mass_mₑ": "over 50", "electron_masses_by_direction_mₑ": {"at 4° from a": "over 50", "at 14° from the normal to the ac plane": "over 50", "at 6° from the normal to the ab plane": "over 50"}, "electron_density_of_states_mass_mₑ": 44, "effective_density_of_conduction_states_at_300_K_per_cm3": 7.3e+21, "conduction_bottom_at": "zone-boundary point k = (0.5, 0.5, 0.5)", "distance_to_the_next_conduction_band_eV": 0.55, "hole_mass_mₑ": 3.3, "hole_masses_by_direction_mₑ": {"at 10° from [11−1]": 1.9, "at 15° from [1−10]": 3.6, "at 2° from [101]": 10}, "hole_density_of_states_mass_mₑ": 3.9, "effective_density_of_valence_states_at_300_K_per_cm3": 1.9e+20, "valence_top_at": "Γ", "distance_to_the_next_valence_band_eV": 0.15}, "structure": {"cell": {"a": 4.848, "b": 5.799, "c": 5.841, "alpha": 67.05, "beta": 74.42, "gamma": 67.17}, "sites": [["Ac", "1a", 0, 0, 0], ["Np", "1h", 0.5, 0.5, 0.5], ["O", "2i", 0.1078, 0.7324, 0.7235], ["O", "2i", 0.2405, 0.5285, 0.2934], ["O", "2i", 0.4539, 0.1713, 0.7399], ["H", "2i", 0.0662, 0.3115, 0.2787]], "relaxed_in": "r²SCAN", "starting_structure": "a calculated one from the Alexandria database"}, "ground_state": {"method": "r²SCAN", "program": "dft", "energy_above_hull_meV_per_atom": 23, "magnetic_order": "none"}, "notes_on_the_results": {"notes": ["Electrons, whose edge lies at the zone-boundary point k = (0.5, 0.5, 0.5): 85 mₑ at 4° from a, 340 at 14° from the normal to the ac plane and 1100 at 6° from the normal to the ab plane, with a harmonic mean of 190. Their density-of-states mass, with all bands and valleys, is 43.9 mₑ. At the edge's own wavevector, the next band lies 0.69 eV higher. Among the states within 0.1 eV of the edge, that vertical distance falls to about 0.55 eV.", "The gap of these bands, 1.40 eV, is well under HSE06's with spin–orbit coupling, 2.85, so their edges may be other states than the real ones, or have other shapes."], "on_the_method": {"known_error": "We have no test on bands as narrow as its electrons' and holes', whose masses depend strongly on the functional, and whose real carriers often hop as small polarons."}}, "run_times": {"this_property": ["r²SCAN single point with band energies, 4 runs (10 atoms, 60 k-points): from 9 s (bands at 221 k-points) to 16 s (bands at 320 k-points) on 16 vCPUs (Intel Xeon), summing to 46 s.", "BoltzTraP2, band interpolation and Boltzmann transport (10 atoms, 3 bands, 486 irreducible k-points): 5 s on 4 vCPUs (AMD EPYC).", "Together these used 13 vCPU-minutes."]}}